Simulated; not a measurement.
{"formula": "LuP3O9", "space_group": "Cc", "property": "spontaneous polarisation and its reversal", "method": {"name": "r²SCAN, by the Berry phase along a path from a relaxed non-polar structure, at 0 K", "program": "The DFT code, with our own scripts for that structure, the path, the branch and the barrier", "known_error": "In our tests on 22 ferroelectric phases, the polarisation at 0 K was typically 28% from the one measured at finite temperature and usually too high, by half or more in all five with barriers under 5 meV per atom. At worst it was 6.6 times the measured one in SrBi₂Ta₂O₉ and 3.5 times in Sn₂P₂S₆, or 1.9 and 2.3 times other published values, which we took up only after seeing those misses. No measurement tests the barrier or the field."}, "notes": ["The polarisation is the change from the reference, a non-polar structure halfway to the reversed crystal, on the one branch that the Berry phase follows over 7 points of a path from there to the crystal, which are interpolated and not relaxed. It is the charge that this route carries, and one that moves other atoms, or turns whole molecules, can give another size or the opposite sign.", "The components add as vectors along the cell's oblique axes, and so aren't projections.", "The reference was relaxed with its symmetry held, and is given with its own axes, origin and order of sites.", "The reference is the top of the path. Another route could be easier.", "The ideal field comes from the path's steepest slope of the energy against the polarisation, with the whole crystal turning over at once. Real crystals switch at far lower fields, by moving the walls between domains, if they don't break down first.", "Of four far references that were found, DFT was given only the one that a learned potential, PET-OMat, chose after relaxing each itself. No value here is the potential's.", "References were sought only in the crystal's primitive cell. An antipolar order that needs a larger cell wasn't tried, and could lie far lower, even below the crystal.", "The remaining notes are on the crystal's structure and ground state.", "The gap in r²SCAN is typically 20 to 30% too narrow, by our tests."], "caution": "Some of these results are doubtful; see the notes after them.", "structure": {"cell": {"a": 14.032, "b": 6.687, "c": 9.972, "beta": 127.51}, "sites": [["Lu", "4a", 0, 0.2338, 0], ["P", "4a", 0.1499, 0.4129, 0.8336], ["P", "4a", 0.2574, 0.0778, 0.773], ["P", "4a", 0.3497, 0.3951, 0.6651], ["O", "4a", 0.0626, 0.3226, 0.8542], ["O", "4a", 0.1024, 0.4863, 0.1709], ["O", "4a", 0.1359, -0.0075, 0.1275], ["O", "4a", 0.2291, 0.4289, 0.4798], ["O", "4a", 0.2476, 0.2489, 0.876], ["O", "4a", 0.3213, 0.1828, 0.7037], ["O", "4a", 0.3441, 0.0718, 0.3988], ["O", "4a", 0.3633, 0.4531, 0.285], ["O", "4a", 0.4524, 0.3716, 0.6594]], "relaxed_in": "r²SCAN", "starting_structure": "a calculated one from the Materials Project"}, "values": {"spontaneous_polarisation_μC_per_cm2": 1.6, "switching_barrier_upper_bound_meV_per_atom": 6.6, "polar_well_depth_upper_bound_meV_per_atom": 6.6, "ideal_switching_field_upper_bound_MV_per_cm": 71.1, "its_components_along_the_axes_μC_per_cm2": {"a": 1.7, "c": 0.1}, "quanta_between_branches_μC_per_cm2": {"a": 60.6, "c": 43.1}, "shifts_along_the_polarisation_Å": {"Lu": 0.02, "P1": 0.01, "P2": -0.01, "P3": 0.03, "O1": 0.08, "O2": -0.1, "O3": -0.12, "O4": -0.15, "O5": 0.23, "O6": 0.32, "O7": -0.27, "O8": -0.08, "O9": 0.09}, "reference_band_gap_eV": 6.27, "reference_energy_above_the_crystal_meV_per_atom": 6.6, "reference_structure": {"space_group": "C2/c", "cell": {"a": 14.145, "b": 6.852, "c": 9.938, "beta": 126.7}, "sites": [["Lu", "4c", 0.25, 0.25, 0], ["P", "4e", 0, 0.4294, 0.25], ["P", "8f", 0.1002, 0.1014, 0.1684], ["O", "4a", 0, 0, 0], ["O", "8f", 0.0289, 0.2906, 0.1521], ["O", "8f", 0.1069, 0.4589, 0.8793], ["O", "8f", 0.133, 0.02, 0.8148], ["O", "8f", 0.1968, 0.1608, 0.1577]]}}, "ground_state": {"method": "r²SCAN", "program": "dft", "energy_above_hull_meV_per_atom": 11, "magnetic_order": "none"}, "notes_on_the_results": {"notes": ["The shifts of the crystal's sites run from the reference to the crystal, and are measured from the mean of the O atoms. The largest shift in any direction is 0.54 Å, of O.", "The path has a gap at every point that was calculated.", "The search went on to far references, which take a large shear, or a shift of over 1.2 Å for some atom or 0.56 Å as a root mean square, but any that DFT was given couldn't be relaxed, or changed too far as it relaxed.", "The remaining notes are on the crystal's structure and ground state.", "The crystal lies 11 meV per atom above another structure of this formula, one from the Materials Project in space group P2_1/m."]}, "run_times": {"this_property": ["r²SCAN relaxation, 3 runs (26 atoms): from 7 s (45 k-points, 2 steps) to 26 s (30 k-points, 17 steps) on 16 vCPUs (Intel Xeon), summing to 48 s.", "r²SCAN single point, 2 runs (26 atoms): 18 s (108 k-points) and 23 s (144 k-points) on 16 vCPUs (Intel Xeon).", "r²SCAN single point with band energies (26 atoms, 30 k-points, bands at 72 k-points): 18 s on 16 vCPUs (Intel Xeon).", "r²SCAN single point with band energies (26 atoms, 30 k-points, bands at 5 k-points): 19 s on 4 vCPUs (Intel Xeon).", "r²SCAN single point with Berry-phase polarisation, 7 runs (26 atoms, 4×4×4 k-mesh): 13 to 33 s each on 16 vCPUs (Intel Xeon), summing to 2.3 min.", "The learned potential PET-OMat, screening of polarisation-switching paths (26 atoms, 4 paths): 43 s on 4 vCPUs (AMD EPYC).", "Together these used 70 vCPU-minutes."]}}